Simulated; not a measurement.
{"formula": "Bi3TaO7", "space_group": "P-1", "property": "point defect", "of": {"defect": "W on Ta's site", "site": ["Ta", "1b", 0, 0, 0.5]}, "method": {"name": "r²SCAN supercell at one k-point, searched from several starting structures in PBEsol, relaxed in VASP, given its energies by single points in our DFT code, corrected for its size, and set against HSE06's band edges", "program": "VASP 6.6.1 for the supercells' structures, with our DFT code for their energies, our DFT code for the band edges and the permittivity, and pydefect 0.10.1 for the correction", "known_error": "Twenty donors' levels were 0.15 eV from measured ones on average, but the seven deeper than 0.1 eV were 0.4 off and the worst 1.4; formation energies were 0.5 eV off for Schottky and Frenkel pairs, nearly all in halides, and a like calculation of neutral oxygen vacancies was 0.8 eV off. All those tests but the oxygen vacancies' had VASP's energies for the supercells, and not our DFT code's. The cells weren't relaxed again in our DFT code, which would usually change the energies only slightly. A capture's relaxation and emission peak are more sensitive to that."}, "notes": ["Charges from +1 to −1 were calculated, in a supercell of 66 atoms whose images lie 10.0 Å apart. There, at one mean-value k-point, away from Γ, VASP relaxed twelve defect structures with PBEsol, and then, with r²SCAN, the best at each charge that the defect held. A relaxation stops, often at its first step in the second functional, once it is predicted to gain under 4 meV more in the first or 8 meV in the second, and that gain is counted. One that runs out of steps may have up to 50 meV left. The size correction (after Kumagai and Oba) uses a static permittivity of 40 to 120 by axis. Of two sites it is on the one that is lowest at a charge of +1, by 0.10 eV in PBEsol. Its other charges were started only there, and on another site its levels may differ.", "Where W has a partly filled d or f shell, its levels are less sure, since r²SCAN misplaces such a shell.", "Each charge's spin was chosen at a k-point that splits degenerate levels, and in PBEsol unless another came close there, so a higher one may be the true one. Only the nearest neighbours are listed, so longer bonds may be left out. In such a compound of Bi and Ta, HSE06's gap may be too wide as well as too narrow, and the levels' depths err with it. The edges' error also passes into the formation energies of charged states, and of those with a shallow or localised carrier.", "Spin–orbit coupling is left out, though it is strong in the 5d shell of W, so any level or spin that involves that shell is less sure.", "The remaining notes are on the crystal's structure and ground state.", "With spin–orbit coupling a gap in r²SCAN is usually too narrow, so it needn't be nearer the real one than the gap without."], "caution": "Some of these results are doubtful; see the notes after them.", "values": {"host_band_gap_eV": 3.73, "stable_charges": [1, 0], "further_charges_may_be_stable": true, "transition_levels": [{"charges": "+1/0", "above_valence_band_eV": 2.87, "below_conduction_band_eV": 0.86}], "formation_energy_with_fermi_level_at_valence_band_top_eV": {"+1": -1.86, "0": 1.01}, "formation_energy_with_fermi_level_in_mid_gap_eV": 0.0, "growth_for_these_energies": {"favours_the_defect": "most", "chemical_potentials_from_elements_at_0_K_eV": {"W": -3.76, "Ta": -6.1}, "in_equilibrium_with": ["elemental Bi", "solid Bi₂O₃ from the Materials Project", "solid Bi₂WO₆ from the Materials Project"]}, "unpaired_electrons": {"+1": 0, "0": 1}, "capture_of_a_carrier": {"charge_before": 0, "captures": "hole", "zero_phonon_line_eV": 2.87, "relaxation_energy_eV": 0.81, "mean_phonon_energy_meV": 73, "huang_rhys_factor": 11.1, "classical_barrier_to_nonradiative_capture_eV": 1.31, "emission_peak_if_radiative_eV": 2.06, "emission_width_at_300_K_eV": 0.61}}, "structure": {"cell": {"a": 6.668, "b": 6.979, "c": 7.626, "alpha": 73.2, "beta": 88.99, "gamma": 75.71}, "sites": [["Bi", "2i", 0.2596, 0.4903, 0.3798], ["Bi", "2i", 0.267, 0.5361, 0.8718], ["Bi", "2i", 0.4866, 0.0135, 0.7562], ["Ta", "1a", 0, 0, 0], ["Ta", "1b", 0, 0, 0.5], ["O", "2i", 0.0894, 0.9333, 0.7672], ["O", "2i", 0.1055, 0.6987, 0.1249], ["O", "2i", 0.1008, 0.6979, 0.5294], ["O", "2i", 0.2748, 0.0418, 0.4347], ["O", "2i", 0.2743, 0.0522, 0.0319], ["O", "2i", 0.4734, 0.3346, 0.1298], ["O", "2i", 0.4743, 0.3807, 0.689]], "relaxed_in": "r²SCAN", "starting_structure": "a guess, made by putting other elements into another crystal's structure, and relaxing or resizing it with learned potentials"}, "ground_state": {"method": "r²SCAN", "program": "our DFT code", "energy_above_hull_meV_per_atom": 0, "magnetic_order": "none"}, "notes_on_the_results": {"notes": ["Aligned by the mean electrostatic potential, HSE06's valence-band top lies 0.49 eV below r²SCAN's, and its conduction-band bottom 0.25 eV above r²SCAN's, whose gap is 2.98 eV with the supercell's settings. These values leave out spin–orbit coupling, which narrows the ground state's gap by 0.37 eV. Unless it is said below, a deep level stays put while those edges move, so its depth changes by that edge's shift.", "The formation energies and levels are from single points in our DFT code with r²SCAN, at the same k-point, on the structures that VASP relaxed: the perfect cell's and the defect's at charges of +1, 0 and −1. The elements' energies are our DFT code's too, as the chemical potentials are. The structures, the spins, the orbitals that decide which states count and the relaxation that follows a capture are VASP's. So are r²SCAN's own gap and band edges above, and the energy by which the perfect crystal traps a carrier, which therefore compares only roughly with the energies here.", "At a charge of +1, it has 6 O at 1.89 to 1.97 Å, where Ta had 6 O at 1.96 to 2.02 Å. At a charge of 0, with one unpaired electron and 76% of the atoms' spin on one W, it has 6 O at 1.90 to 2.01 Å, where Ta had 6 O at 1.96 to 2.02 Å. At a charge of −1, it has 6 O at 1.90 to 2.02 Å, where Ta had 6 O at 1.96 to 2.02 Å.", "At a charge of 0 the defect can capture a hole from the valence-band top, which frees 2.87 eV. The atoms then move, by 2.6 amu^½ Å in mass-weighted distance, and give 0.81 eV to phonons, so the emission peaks at 2.06 eV. Of that relaxation, 0.32 eV is the correction for the cell's size, mostly for the ions' polarisation beyond it. The motion and its forces are only those within the cell. By the forces that set off that motion, the phonons' mean energy is 73 meV, and so the Huang–Rhys factor is 11. That makes the band 0.57 eV wide at half its height in the cold, and 0.61 eV at 300 K. The two states' parabolas cross 1.3 eV up, which is the classical barrier to capture without light. Any error in HSE06's gap passes into these energies. Stiff modes rule the phonons' mean energy, so the Huang–Rhys factor is a lower bound. This isn't the light of a transition within W's own d or f shells, which wasn't calculated. The hole is taken from its band's edge, though by this method it first traps itself in this crystal, by 0.36 eV, which would lower the zero-phonon line by as much. In our tests in GaN, this method's emission peaks were 0.15 to 0.9 eV too low.", "At a charge of −1, but for the move of the conduction-band bottom to HSE06's, electrons are bound hardly more deeply than in the perfect crystal, if at all, and may lie on the host. So that charge isn't counted. Whether a charge more negative than 0 is stable isn't known, since that turns on an energy that this method can't give.", "These numbers aren't settled, and are only for information. With the Fermi level at the valence-band top, the formation energy came out at 4.61 eV at a charge of −1. Counted from the valence-band top, the runs put the level (0/−1) at 3.61 eV.", "O₂ is taken as no richer than at 1000 K and 1 bar, and all else is at 0 K. With the Fermi level less than 1.86 eV above the valence-band top its energy is below zero, so it would form until it had pushed the Fermi level back.", "The remaining notes are on the crystal's structure and ground state.", "Learned potentials relaxed some other structures of this formula and put them higher, and DFT didn't calculate them, so one may still be lower.", "Without spin–orbit coupling, a wide gap in r²SCAN of an oxide of Bi is typically within about 10% of the measured edge of absorption."]}, "run_times": {"this_property": ["Our DFT code, r²SCAN single point, 5 runs: from 17 s (66 atoms, 1 k-point) to 53 s (66 atoms, 1 k-point, spin-polarised) on 4 vCPUs, summing to 2.5 min.", "Our DFT code, HSE06 single point with band energies (22 atoms, 18 k-points, bands at 5 k-points): 1.8 min on 16 vCPUs (AMD EPYC).", "Our DFT code, r²SCAN single point with band energies (22 atoms, 75 k-points, bands at 4 k-points): 15 s on 16 vCPUs (Intel Xeon).", "Our DFT code, r²SCAN DFPT Γ-point phonons, permittivity and Born charges with their ground state (22 atoms, 36 k-points, further k-points of its own for the field's response): 92 s on 16 vCPUs (AMD EPYC).", "Our DFT code, r²SCAN DFPT Γ-point phonons with their ground state (22 atoms, 120 k-points): 3.4 min on 16 vCPUs (AMD EPYC).", "pydefect, finite-size charge corrections, 13 runs: 2 to 3 s each on 4 vCPUs (Intel Xeon), summing to 33 s.", "Its runs, timed or not, include those on the perfect crystal, and any on an element, but not those behind its hull of competing phases."]}}